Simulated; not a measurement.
{"material": "amorphous SiO₂/largely crystalline HfO₂ with an oxide layer of 50% Lu and 50% Mg", "family": "dipole layers between amorphous silica and largely crystalline hafnia", "design": {"dopant": "Mg", "codopant": "Lu", "share": 50}, "added_cations_1e14_per_cm2": {"Lu": 3.63, "Mg": 3.63}, "method": "Learned potentials made this structure. NEP89 quenched the two films, and PET-MAD relaxed them, and then, with every mass set to 25 u, melted the middle of the stack at 5000 K, held it at 3200 K for 4.5 ps, cooled it to 1400 K in 9 ps and then to 100 K, and relaxed it. r²SCAN at 500 eV (PAW, Γ point, dipole correction) then relaxed it for up to 12 steps, towards 0.12 eV/Å. Atoms tagged 0 stayed where the potentials put them, and those tagged 2 moved as one body. The undoped stacks' and crystalline oxides' values were calculated beforehand in the DFT code, with the same PAW files. A threshold shift is the vacuum step of a blank, which is the same stack with a layer of HfO₂, less this stack's.", "check_against_measurements": "This method missed its check: for six elements, differences between mean shifts were 0.32 V off, where 0.25 was allowed and predicting no change gives 0.44. That supports a large change's direction, and not its size. The other quantities are unchecked. No measured shift was compared for Lu.", "limits": "There is no silicon channel, gate metal or fixed charge, and the layer was put at the interface by hand. The potentials have no explicit long-range electrostatics. PET-MAD's energies favour large dipoles more than r²SCAN's do, so it probably exaggerates differences between layers. The slab's free faces can set its gap. The melt's height is fixed by an assumed volume for each oxide, which the added thickness mostly repeats.", "note": "This is one small glass. Its step scatters from glass to glass by 0.6 to 1.2 V, depending on the layer, so only the mean of many is a prediction. A state's shares are as the DFT code divides it among the atoms, and another division would give other shares.", "zero_of_the_shifts": "The blank only adds HfO₂ to HfO₂, which should shift nothing, yet its vacuum step lies 0.26 ± 0.05 V from that of the stack with no layer, for an unknown cause. So the zero of these shifts is unsure by about that much, and those from the blank were mostly more negative than the measured ones.", "threshold_shift_of_all_cells_V": {"mean": -0.289, "standard_error": 0.077, "cells": 128, "mean_from_the_stack_with_no_layer": -0.025}, "r2SCAN": {"vacuum_step_hafnia_less_silica_eV": -1.318, "slab_gap_eV": 2.894, "highest_filled_state_shares": {"Si": 0.02, "O": 0.9, "Hf": 0.0, "Lu": 0.08, "Mg": 0.0}, "lowest_empty_state_shares": {"Si": 0.0, "O": 0.52, "Hf": 0.48, "Lu": 0.0, "Mg": 0.0}, "threshold_shift_V": 0.157, "largest_force_left_eV_per_angstrom": 0.091, "dopants": {"Lu": {"effective_coordination_number": 5.43, "oxygen_bond_angstrom": 2.199, "share_of_its_oxygens_on_Si": 0.62, "share_of_its_oxygens_on_Hf": 0.52}, "Mg": {"effective_coordination_number": 4.92, "oxygen_bond_angstrom": 2.073, "share_of_its_oxygens_on_Si": 0.74, "share_of_its_oxygens_on_Hf": 0.42}}, "Si_O_Si_bridges": 37, "oxygens_on_one_Si": 22, "O_O_bonds": 0}, "structure_from_the_learned_potentials": {"cell_angstrom": [10.5, 10.5, 29.0], "elements": "Si Si O O Si O Si O Si Si O O O O O O Si O O Si O O Si O O O O O Si O O O O Si O O Si Si O O Si O Si Si O O Si Si O O O O O O Si O O O O O O O Si O O Si O Si Si O O Si O O O O O O Hf O Hf O O O Hf O O O O O O O Hf O O Hf O O O Hf O Hf Hf Hf Hf O Hf O Hf Hf O Hf O O O O O Hf O O Hf Hf O O Hf Hf O O O O O O O O O Hf Hf O O O Hf O Hf Hf O Lu Lu Mg O Lu Mg O O O Mg O Lu Mg O O O O", "tags": "010100001110000111011110010011111110011000011100010101100011100111101110222111122111211111221222111121221221211221212112212121111211122211211112111111111111111111", "positions_angstrom": [[4.026, 0.804, 6.295], [7.062, 4.263, 11.349], [7.85, 9.579, 5.449], [6.144, 3.879, 12.566], [6.425, 9.243, 6.207], [7.815, 1.216, 8.663], [9.622, 6.257, 6.124], [5.628, 2.714, 8.942], [4.22, 8.522, 15.792], [2.021, 5.738, 15.439], [0.215, 6.304, 12.105], [0.784, 2.546, 5.604], [5.471, 4.987, 5.655], [0.204, 5.222, 5.424], [9.85, 6.064, 7.743], [4.434, 6.626, 9.157], [6.777, 1.889, 9.751], [1.8, 10.184, 9.875], [6.724, 6.075, 7.716], [6.038, 6.321, 9.195], [10.075, 4.785, 9.866], [3.555, 4.308, 10.216], [9.94, 5.058, 11.467], [9.876, 7.841, 5.777], [8.093, 5.905, 5.615], [3.921, 0.9, 12.358], [2.8, 4.302, 5.543], [1.184, 4.244, 7.617], [6.541, 7.912, 11.679], [6.073, 0.776, 10.724], [1.767, 6.086, 9.269], [2.766, 2.164, 9.08], [8.759, 3.272, 14.483], [4.01, 3.274, 9.021], [6.355, 5.052, 10.122], [3.598, 0.368, 7.828], [8.024, 10.09, 8.572], [3.231, 5.933, 10.013], [6.23, 6.764, 12.751], [4.524, 2.376, 6.139], [1.084, 0.961, 5.907], [5.212, 10.276, 5.823], [9.383, 9.387, 6.019], [8.945, 9.605, 11.508], [0.234, 3.752, 12.067], [6.056, 3.606, 15.138], [1.238, 4.073, 6.005], [2.177, 0.593, 8.617], [4.113, 4.438, 7.796], [4.032, 9.817, 14.797], [6.049, 7.687, 5.808], [3.181, 6.499, 11.527], [2.629, 0.649, 5.426], [6.608, 7.564, 10.107], [7.58, 4.011, 15.36], [6.734, 9.429, 7.809], [9.28, 9.691, 7.624], [1.032, 0.646, 7.495], [7.661, 2.898, 10.654], [1.306, 4.402, 14.802], [2.384, 9.15, 12.4], [10.432, 10.447, 5.326], [4.257, 4.004, 6.238], [8.824, 0.503, 12.208], [1.196, 0.891, 12.238], [1.395, 9.989, 11.442], [8.036, 8.41, 12.202], [0.467, 5.274, 8.637], [5.373, 0.268, 12.115], [8.372, 5.104, 11.855], [3.38, 1.954, 14.788], [6.55, 6.152, 6.122], [5.562, 9.631, 22.862], [8.028, 8.212, 21.52], [3.013, 9.754, 22.976], [1.081, 6.097, 16.767], [4.604, 7.359, 14.742], [10.146, 0.614, 17.3], [9.649, 2.206, 16.1], [0.036, 9.782, 23.019], [9.864, 1.208, 22.666], [3.443, 5.052, 15.872], [0.321, 8.037, 21.0], [1.106, 2.771, 19.5], [9.631, 4.545, 22.533], [0.569, 3.253, 17.11], [6.142, 0.805, 13.466], [8.373, 0.804, 15.39], [5.802, 3.622, 18.532], [0.29, 4.759, 20.812], [3.124, 6.412, 22.903], [8.052, 4.36, 21.349], [1.14, 1.026, 18.494], [0.628, 2.871, 22.812], [8.497, 6.237, 22.994], [6.784, 9.816, 21.293], [3.735, 4.172, 13.306], [2.59, 1.42, 17.336], [5.354, 4.877, 20.856], [2.468, 3.078, 16.106], [5.592, 1.155, 21.057], [1.62, 7.992, 18.09], [4.267, 8.094, 22.414], [1.957, 2.867, 21.287], [6.472, 0.013, 15.322], [2.78, 8.121, 21.0], [1.669, 9.817, 21.369], [0.006, 9.095, 11.548], [4.319, 0.908, 22.666], [9.319, 6.594, 16.634], [0.885, 9.607, 14.52], [9.689, 7.887, 22.571], [0.437, 6.297, 22.875], [5.587, 8.066, 20.685], [2.858, 4.659, 21.059], [0.292, 0.894, 20.968], [5.845, 1.598, 23.674], [4.387, 4.963, 18.995], [9.696, 7.416, 14.818], [8.715, 2.817, 23.375], [6.993, 6.186, 21.476], [6.238, 1.468, 18.85], [8.103, 0.727, 21.945], [7.889, 2.326, 19.422], [4.387, 4.795, 22.568], [6.24, 7.962, 18.502], [8.12, 3.566, 16.883], [2.88, 4.054, 18.119], [4.723, 6.686, 18.231], [3.543, 2.872, 22.737], [1.684, 9.714, 19.188], [9.496, 5.252, 18.284], [7.11, 6.104, 19.434], [5.616, 6.624, 22.85], [2.797, 1.003, 21.145], [1.751, 6.321, 21.305], [7.791, 4.246, 18.873], [6.67, 9.969, 19.245], [6.075, 4.15, 23.354], [7.828, 7.568, 17.406], [2.381, 0.379, 13.964], [2.1, 6.735, 14.154], [0.904, 4.6, 18.628], [6.904, 2.665, 22.435], [2.876, 8.274, 16.664], [1.986, 4.95, 12.705], [5.156, 5.32, 14.187], [4.86, 2.565, 13.495], [10.336, 8.268, 17.36], [9.939, 2.06, 12.996], [0.637, 7.862, 13.388], [5.45, 8.95, 16.792], [7.756, 5.645, 15.308], [8.392, 9.538, 10.008], [3.768, 7.869, 12.915], [1.871, 6.335, 19.222], [9.624, 9.526, 15.673], [7.856, 7.258, 14.009], [6.185, 1.11, 16.997], [0.665, 1.768, 14.809], [5.396, 9.091, 11.998], [7.542, 8.953, 14.941]]}, "structure_after_r2SCAN": {"cell_angstrom": [10.5, 10.5, 29.0], "elements": "Si Si O O Si O Si O Si Si O O O O O O Si O O Si O O Si O O O O O Si O O O O Si O O Si Si O O Si O Si Si O O Si Si O O O O O O Si O O O O O O O Si O O Si O Si Si O O Si O O O O O O Hf O Hf O O O Hf O O O O O O O Hf O O Hf O O O Hf O Hf Hf Hf Hf O Hf O Hf Hf O Hf O O O O O Hf O O Hf Hf O O Hf Hf O O O O O O O O O Hf Hf O O O Hf O Hf Hf O Lu Lu Mg O Lu Mg O O O Mg O Lu Mg O O O O", "tags": "010100001110000111011110010011111110011000011100010101100011100111101110222111122111211111221222111121221221211221212112212121111211122211211112111111111111111111", "positions_angstrom": [[4.026, 0.804, 6.295], [7.116, 4.245, 11.337], [7.85, 9.579, 5.449], [6.252, 3.822, 12.578], [6.425, 9.243, 6.207], [7.815, 1.216, 8.663], [9.622, 6.257, 6.124], [5.628, 2.714, 8.942], [4.319, 8.381, 15.756], [2.141, 5.577, 15.35], [0.309, 6.216, 12.077], [0.784, 2.546, 5.604], [5.471, 4.987, 5.655], [0.204, 5.222, 5.424], [9.85, 6.064, 7.743], [4.451, 6.616, 9.126], [6.784, 1.886, 9.74], [1.841, 10.13, 9.841], [6.724, 6.075, 7.716], [6.052, 6.296, 9.191], [10.087, 4.746, 9.849], [3.52, 4.304, 10.198], [9.995, 4.998, 11.452], [9.876, 7.841, 5.777], [8.093, 5.905, 5.615], [3.963, 0.783, 12.321], [2.8, 4.302, 5.543], [1.184, 4.244, 7.617], [6.607, 7.835, 11.652], [6.104, 0.751, 10.697], [1.767, 6.103, 9.248], [2.758, 2.159, 9.09], [8.841, 3.081, 14.41], [4.007, 3.266, 9.014], [6.36, 5.032, 10.134], [3.598, 0.368, 7.828], [8.024, 10.09, 8.572], [3.238, 5.935, 9.969], [6.276, 6.674, 12.698], [4.524, 2.376, 6.139], [1.084, 0.961, 5.907], [5.212, 10.276, 5.823], [9.383, 9.387, 6.019], [9.006, 9.506, 11.473], [0.274, 3.668, 12.005], [6.135, 3.425, 15.114], [1.238, 4.073, 6.005], [2.177, 0.593, 8.617], [4.113, 4.438, 7.796], [4.114, 9.685, 14.781], [6.049, 7.687, 5.808], [3.219, 6.462, 11.489], [2.629, 0.649, 5.426], [6.652, 7.533, 10.073], [7.669, 3.822, 15.281], [6.734, 9.429, 7.809], [9.28, 9.691, 7.624], [1.032, 0.646, 7.495], [7.698, 2.889, 10.618], [1.421, 4.248, 14.709], [2.448, 9.043, 12.364], [10.432, 10.447, 5.326], [4.257, 4.004, 6.238], [8.871, 0.385, 12.206], [1.265, 0.779, 12.201], [1.458, 9.881, 11.403], [8.121, 8.289, 12.15], [0.467, 5.274, 8.637], [5.423, 0.186, 12.069], [8.429, 5.089, 11.844], [3.494, 1.817, 14.715], [6.55, 6.152, 6.122], [5.776, 9.368, 22.764], [8.242, 7.949, 21.421], [3.226, 9.491, 22.877], [1.206, 5.912, 16.689], [4.695, 7.235, 14.698], [10.215, 0.429, 17.247], [9.758, 2.019, 16.03], [0.249, 9.519, 22.92], [10.078, 0.945, 22.567], [3.554, 4.904, 15.805], [0.524, 7.756, 20.897], [1.339, 2.522, 19.398], [9.845, 4.282, 22.434], [0.654, 3.087, 17.03], [6.202, 0.702, 13.419], [8.447, 0.627, 15.372], [5.956, 3.366, 18.47], [0.498, 4.491, 20.722], [3.337, 6.149, 22.805], [8.266, 4.097, 21.25], [1.242, 0.772, 18.417], [0.841, 2.608, 22.714], [8.71, 5.974, 22.895], [6.997, 9.553, 21.194], [3.84, 4.069, 13.261], [2.597, 1.169, 17.168], [5.567, 4.606, 20.761], [2.55, 2.911, 16.013], [5.805, 0.892, 20.958], [1.728, 7.746, 18.026], [4.481, 7.831, 22.315], [2.171, 2.604, 21.188], [6.567, -0.144, 15.235], [2.994, 7.858, 20.901], [1.882, 9.554, 21.271], [0.065, 9.002, 11.476], [4.533, 0.645, 22.568], [9.463, 6.36, 16.546], [0.946, 9.467, 14.489], [9.903, 7.624, 22.472], [0.65, 6.034, 22.776], [5.767, 7.833, 20.592], [3.071, 4.396, 20.96], [0.503, 0.65, 20.871], [6.058, 1.335, 23.576], [4.534, 4.698, 18.91], [9.79, 7.238, 14.767], [8.928, 2.554, 23.276], [7.207, 5.923, 21.377], [6.416, 1.22, 18.783], [8.316, 0.464, 21.846], [8.082, 2.092, 19.326], [4.6, 4.532, 22.469], [6.398, 7.737, 18.39], [8.239, 3.398, 16.801], [3.036, 3.799, 18.004], [4.923, 6.402, 18.15], [3.757, 2.609, 22.638], [1.847, 9.472, 19.112], [9.655, 5.038, 18.231], [7.304, 5.87, 19.35], [5.829, 6.361, 22.752], [3.011, 0.74, 21.046], [1.964, 6.058, 21.207], [7.946, 4.013, 18.783], [6.886, 9.72, 19.152], [6.289, 3.887, 23.256], [7.964, 7.348, 17.294], [2.458, 0.251, 13.935], [2.212, 6.596, 14.089], [1.052, 4.359, 18.557], [7.118, 2.402, 22.336], [2.991, 8.103, 16.637], [2.106, 4.807, 12.581], [5.264, 5.199, 14.178], [4.964, 2.459, 13.47], [10.442, 8.041, 17.318], [10.036, 1.939, 12.92], [0.734, 7.727, 13.362], [5.558, 8.755, 16.761], [7.843, 5.452, 15.207], [8.407, 9.514, 9.992], [3.839, 7.756, 12.888], [2.07, 6.077, 19.129], [9.689, 9.327, 15.659], [7.955, 7.087, 13.938], [6.248, 0.895, 16.943], [0.773, 1.636, 14.739], [5.478, 9.019, 11.964], [7.606, 8.782, 14.861]]}, "run_times": ["melt and quench of 2 cells with the learned potential PET-MAD, 64 runs (162 atoms): 2,270 to 4,951 s each on 4 vCPUs (AMD EPYC, Intel Xeon).", "r²SCAN relaxation, 128 runs (162 atoms): 87 to 965 s each on 16 vCPUs (AMD EPYC, Intel Xeon).", "HSE06 single point, 4 runs (162 atoms): 624 to 1,263 s each on 16 vCPUs (AMD EPYC, Intel Xeon)."]}